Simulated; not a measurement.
{"fragment": "SiH4", "formula": "SiH4", "covered_by": "Cl*, 8 in the cell, or 7.2 a nm²", "face": "Mo(321)", "about": "Part of a network of reactions for the thermal atomic layer deposition of Mo on itself. The slab was cut from the crystal at rev-vdW-DF2's lattice (a = 3.149 Å), and is 8.2 Å thick, with its lowest 45% of atoms held. It has narrow (110) terraces, between close-packed steps. In rev-vdW-DF2's tests of this slab with Cl, CO and an adatom, a finer k-mesh than the energies' moved an energy of adsorption by up to 0.02 eV (0.9%), a wider cell (where the site was the same) by 0.010 eV (0.5%), and more held layers by 0.007 eV (0.4%), where the percentages are of those energies' mean size.", "method": "Plane-wave PAW DFT in our DFT code. rev-vdW-DF2 made the structures and vibrations, from starts that learned potentials proposed, and r²SCAN+rVV10, optB88-vdW and RPBE are single points on those structures. optB88-vdW is close kin to rev-vdW-DF2, so their agreement shows little. RPBE has no dispersion, so it binds large fragments too weakly, to the slab and to each other. A star marks what is adsorbed. Energies are electronic, with no zero-point energy unless they say so. PET-MAD ran with D3 dispersion. The slab is Mo66, with its lowest 30 atoms held, in a cell of 1.11 nm² by 25 Å, with a dipole correction. Its k-mesh is 2×2 shifted for structures and 3×3 for energies, which are extrapolated from a Gaussian smearing of 0.2 eV. Each energy had a search for lower electronic states. rev-vdW-DF2's also tested for a magnet, and the other methods have spin only where it found one. In a bond or a structure the slab's atoms are marked (s) and the layer's (l), and z is from the slab's highest atom under the layer alone. Atoms count as bonded within 1.22 times the sum of their covalent radii plus 0.1 Å, and hollows of different stacking aren't told apart. Wavenumbers are with the slab held still, so by the reduced mass the stretch of a bond to one of its atoms is too low, by up to about half where that atom is much the lighter. The layer is held still too, so the stretch of a heavy atom's bond to one of its light atoms can be several times too low. The layer's copies are spectators, and whatever the equation names is added to them. Every structure has that same count, which stay whole on the slab but are arranged anew, and its energy is taken against the layer alone, as its own search arranged it, which needn't be the lowest way. What is added can squeeze the spectators into the rest of a small cell, which can cost more than on a wide face at this coverage. Only a metal atom that is added, bare or in a complex, may bond to spectators, and not if one of its ligands is their like. Any other bond to one counts as another species, and so as another step. Whether such a layer would form, or last at a process's temperature, isn't tested here.", "the_layer_alone_in_rev-vdW-DF2": {"copies_by_their_bonds": {"Cl to 2 Mo": 5, "Cl to 3 Mo": 3}}, "known_errors": ["Against 9 binding energies of H, O and small molecules on Ru, Rh and Ir, derived from measurements, the mean absolute error was 0.33 eV (29% of the mean size) in rev-vdW-DF2, 0.49 (43%) in r²SCAN+rVV10, 0.33 (29%) in optB88-vdW and 0.29 (25%) in RPBE. In rev-vdW-DF2, all of them were too strong. RPBE's error is mostly that of NH₃ and two alkanes, which it binds too weakly or not at all. In rev-vdW-DF2, 7 differences between them of over 0.2 eV (0.61 on average) were 25% off, and 100% had the right sign. So rev-vdW-DF2 missed our pass mark (0.2 eV and 25%, with differences under 50% off and 85% right in sign). Trends between faces are barely tested. No measured case had a halogen, a precursor or a large ligand, or was on Mo or a compound.", "That check is of clean faces. Among spectators only two values were checked, water's binding among O on Ru and CO's barrier to burning among O on Rh (with 0.44 of a layer, against the measured 0.5), and the mean absolute error was 0.18 eV (20% of the mean size) in rev-vdW-DF2, 0.33 (37%) in r²SCAN+rVV10, 0.18 (21%) in optB88-vdW and 0.27 (30%) in RPBE. These are too few for a pass.", "A lower arrangement may exist. A fragment that is no step's reactant has seldom had such a start.", "Of 161 random states and tops on covered faces, a search twice as long from another seed found one lower by over 0.1 eV for 29 (18%), by 1.12 eV at most, and only a higher one for 25. It found one for 1 of the 2 that had none.", "In 14 random cases with no spin in the narrower cells, VASP's r²SCAN+rVV10 gave the saddles' heights over their two ends within 0.008 eV of this program's on average (1.0% of their mean size), and 0.04 eV at worst."], "search": "The learned potential PET-MAD relaxed 56 starts, and then 32 changes to the lowest. The starts brought the free molecule down onto the layer or into a hole in it, or took its poses from the clean face, so a lower form may lie behind a barrier. Some were set aside, as it broke up (33 starts). Another learned potential relaxed the lowest again. DFT relaxed 7 of the proposed structures. The given state is from one that was taken from the path of a step.", "reaction": "SiH4(g) → SiH4*", "its_energy_eV": {"covered": {"rev-vdW-DF2": -0.9, "r²SCAN+rVV10": -1.12, "optB88-vdW": -0.68, "RPBE": 0.21, "range": "1.33 eV, 183% of their mean size (0.44 eV without RPBE)", "signs": "differ, but only by RPBE's"}}, "entrance": "PET-MAD pressed the molecule through the layer onto the slab and lifted it off in several ways, and DFT relaxed only the highest point of the lowest one or two, with the height of its centre held and springs that keep its bonds from stretching far, which can raise it. A point whose layer then moved by over 0.8 Å is passed over, so the easiest way in may be lower. It lay 3.7 Å from the slab, and at -0.19 eV against the free molecule in rev-vdW-DF2. So no clear barrier over the gas was seen, but the potential may hide one further in.", "in_rev-vdW-DF2": {"bonded": "Si to 2 Mo; H to 1 Mo (×2)", "bonds_to_the_slab_Å": {"Si1–Mo(s)": [2.58, 2.59], "H3–Mo(s)": [1.86], "H5–Mo(s)": [1.84]}, "own_bonds_Å": {"Si1–H2": 1.49, "Si1–H3": 1.69, "Si1–H4": 1.5, "Si1–H5": 1.73}, "bader_charge_e": -0.38, "bader_charges_e": {"Si1": 1.92, "H2": -0.64, "H3": -0.53, "H4": -0.64, "H5": -0.49}, "work_function_eV": {"the_layer_alone": 5.08, "with_it": 4.97}, "wavenumbers_cm-1": "113 152 294 400 458 584 652 731 915 1014 1176 1392 1464 2107 2146", "to_the_nearest_spectators_Å": ["H3–Cl(l) 2.82", "H5–Cl(l) 3.26", "Si1–Cl(l) 3.61"], "structure_Å": "Si1 0.00 0.00 2.00; H2 -0.96 -1.00 2.56; H3 -1.18 1.13 1.57; H4 0.67 0.66 3.17; H5 1.10 -1.23 1.48; Mo(s) 1.47 -0.34 -0.09; Mo(s) -0.40 1.49 -0.08; Cl(l) -0.29 3.75 1.01; Cl(l) 0.73 -4.39 0.73; Cl(l) -3.26 -0.76 0.67"}, "notes": ["On the clean face it relaxed to SiH2* + 2 H*."], "doubts": ["Some of these results are doubtful; see the notes after them."], "notes_on_the_results": {"doubts": ["In rev-vdW-DF2 4 of 7 starts of SiH4* didn't stay as they were. The lowest of those became SiH3* + H*, 0.00 eV below the given state, which may be short-lived.", "On PET-MAD 33 of 56 starts of SiH4* broke up, so it may split where it reaches the slab, as most of those starts put it in a ready hole in the layer. Its state is only the lowest that stayed whole."]}, "run_times": ["a search for a fragment's layers with the learned potential PET-MAD (84 atoms): 1,745 s on 16 vCPUs (AMD EPYC).", "anneals by molecular dynamics, and relaxations with a learned potential, and not DFT (74 atoms): 164 s on one shared H100.", "relaxations with a learned potential, and not DFT, 2 runs (74 to 79 atoms): 1 s each on one shared H100.", "rev-vdW-DF2 relaxation of a slab in our DFT code, 12 runs (74 to 79 atoms): 46 to 410 s each on 16 vCPUs (AMD EPYC, Intel Xeon).", "rev-vdW-DF2 single point on a slab in our DFT code, with a search for lower electronic states, 6 runs (74 to 79 atoms): 23 to 1,236 s each on 16 vCPUs (AMD EPYC, Intel Xeon).", "a search for a fragment's poses with the learned potential PET-MAD (71 atoms): 229 s on 16 vCPUs (AMD EPYC).", "a search for a fragment's poses among spectators with the learned potential PET-MAD (79 atoms): 450 s on 16 vCPUs (AMD EPYC).", "r²SCAN+rVV10 single point on a slab in our DFT code, with a search for lower electronic states, 4 runs (74 to 79 atoms): 135 to 201 s each on 16 vCPUs (AMD EPYC).", "optB88-vdW single point on a slab in our DFT code, with a search for lower electronic states, 4 runs (74 to 79 atoms): 62 to 83 s each on 16 vCPUs (AMD EPYC).", "RPBE single point on a slab in our DFT code, with a search for lower electronic states, 4 runs (74 to 79 atoms): 41 to 114 s each on 16 vCPUs (AMD EPYC, Intel Xeon).", "rev-vdW-DF2 force constants of an adsorbate by finite differences in our DFT code (79 atoms): 377 s on 16 vCPUs (AMD EPYC).", "rev-vdW-DF2 relaxation with a molecule's height held in our DFT code, with the learned potential PET-MAD choosing the steps, 2 runs (79 atoms): 93 to 141 s each on 16 vCPUs (AMD EPYC)."]}